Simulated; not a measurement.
{"formula": "K2Li2PaTe4", "space_group": "C2/m", "property": "electric field gradients and quadrupole couplings", "method": {"name": "r²SCAN+rVV10", "program": "dft", "known_error": "In our tests on 74 crystals, none a known magnet or with a U, 83 quadrupole couplings lay typically 10% from the measured ones, but small ones can be far off, and in four salts with nearly degenerate d orbitals Fe's Mössbauer splittings were mostly 1.6 to 3 times too large."}, "notes": ["The gradients are for atoms at rest. Vzz is the tensor's principal value of largest size. A coupling is the size of eQVzz/h, for the isotope's tabulated quadrupole moment Q (Stone, IAEA, INDC(NDS)-0833, 2021). A site's number counts its element's sites in the structure's order.", "Spin–orbit coupling is left out, which can move the gradients at and beside Pa and Te. In our tests it moved some heavy elements' by next to nothing, and Bi's in Bi₂Se₃ by over half.", "The gradients are those of the magnetic state, whose order, uneven filling of the orbitals or slight distortion can give a site a gradient or an asymmetry that the structure's symmetry forbids. Where it makes a site's atoms differ, the largest is given. An NQR line leaves out the hyperfine field of that order, which would split it.", "The remaining notes are on the crystal's structure and ground state.", "Few compounds of Pa have been made, so a missing competing phase is likelier than usual.", "A partly filled 5f shell has several states in r²SCAN, and a calculation can end in one that is up to 0.1 eV per atom above the lowest, with another gap and another ranking of the magnetic orders.", "With moments on an open 5f shell, the gap in r²SCAN+rVV10 was typically one to two thirds of HSE06's in our tests, both without spin–orbit coupling, which may narrow them.", "With spin–orbit coupling a gap in r²SCAN+rVV10 is usually too narrow, so it needn't be nearer the real one than the gap without.", "r²SCAN+rVV10 can choose the wrong magnetic order, or give one to a crystal that really has none."], "caution": "Some of these results are doubtful; see the notes after them.", "values": {"sites": {"K": {"Vzz_1e21_V_per_m2": -0.43, "asymmetry": 0.29, "isotope": "39K", "quadrupole_coupling_size_MHz": 0.63, "highest_NQR_line_MHz": 0.319}, "Li": {"Vzz_1e21_V_per_m2": -0.026, "asymmetry": 0.78, "Vzz_axis": "along b", "isotope": "7Li", "quadrupole_coupling_size_MHz": 0.025, "highest_NQR_line_MHz": 0.014}, "Pa": {"Vzz_1e21_V_per_m2": null}, "Te1": {"Vzz_1e21_V_per_m2": 3.66, "asymmetry": 0.74}, "Te2": {"Vzz_1e21_V_per_m2": 2.75, "asymmetry": 0.82}}}, "structure": {"cell": {"a": 16.434, "b": 4.534, "c": 8.285, "beta": 110.71}, "sites": [["K", "4i", 0.1373, 0, 0.5639], ["Li", "4i", 0.317, 0, 0.0095], ["Pa", "2a", 0, 0, 0], ["Te", "4i", 0.1994, 0, 0.1876], ["Te", "4i", 0.4851, 0, 0.2452]], "relaxed_in": "r²SCAN+rVV10", "starting_structure": "a calculated one from the Alexandria database"}, "ground_state": {"method": "r²SCAN+rVV10", "program": "dft", "energy_above_hull_meV_per_atom": 0, "magnetic_order": "antiferromagnetic"}, "notes_on_the_results": {"notes": ["In 10²¹ V/m², Vzz comes out as +8.46 (asymmetry 0.77) at Pa. That isn't given as a value, since the f shell may be partly filled, and this calculation can't be relied on for which of its orbitals are filled.", "Where the asymmetry is near 1, Vzz's sign and axis say little.", "The remaining notes are on the crystal's structure and ground state.", "The ground state's moments on protactinium are the spins alone, without the orbital moments that spin–orbit coupling brings. The real moments on protactinium, and their order, may be quite different, or they may vanish."]}, "run_times": {"this_property": ["r²SCAN+rVV10 single point with electric field gradients (18 atoms, 64 k-points, spin-polarised): 3.0 min on 16 vCPUs (Intel Xeon)."]}}